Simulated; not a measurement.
{"formula": "Sr0.762Ca2.238SnO", "space_group": "Pm-3m", "property": "random alloy", "of": {"alloy": "(Sr1-xCax)3SnO", "x": 0.746}, "method": {"name": "r²SCAN+rVV10 on a special quasirandom cell of 105 atoms, at 0 K and without the entropy of mixing; the gap is HSE06's without spin–orbit coupling, self-consistent on one k-point, plus what a dense mesh adds in the end members, and with degenerate band edges averaged", "program": "The DFT code, and icet 4.0 for the arrangement", "known_error": "In our tests on 27 semiconductors to which it gave under 1 eV, HSE06 missed the measured gap by 0.2 eV on average."}, "notes": ["The distances are means over each shared site's 2 nearest atoms."], "values": {"band_gap_eV": 0.3, "band_gap_with_spin_orbit_eV": null, "gap_type": "direct", "valence_top_at": "Γ", "conduction_bottom_at": "Γ", "bowing_at_this_x_eV": null, "end_members_gaps_in_this_structure_eV": {"Sr3SnO": 0.16, "Ca3SnO": 0.35}, "mixing_energy_meV_per_atom": 16.9, "interaction_parameter_eV_per_shared_site": 0.149, "formation_energy_eV_per_atom": -1.804, "density_g_per_cm3": 4.14, "volume_Å3_per_atom": 23.34, "volume_above_vegards_law_percent": 0.4, "mean_nearest_neighbour_distances_Å": {"Sr–O": 2.52, "Ca–O": 2.42}}, "structure": {"cell": {"a": 4.887}, "sites": [[{"Sr": 0.254, "Ca": 0.746}, "3c", 0, 0.5, 0.5], ["Sn", "1a", 0, 0, 0], ["O", "1b", 0.5, 0.5, 0.5]], "relaxed_in": "r²SCAN+rVV10", "starting_structure": "one between the relaxed Sr3SnO and Ca3SnO, both begun in the structure of Sr3SnO, which is a calculated one from the Materials Project"}, "ground_state": {"method": "r²SCAN+rVV10", "program": "dft", "energy_above_hull_meV_per_atom": 17}, "notes_on_the_results": {"notes": ["The gap with spin–orbit coupling has no value, since the coupling may have inverted r²SCAN+rVV10's bands, whose gap is 0.09 eV without it. Taken as it stands, the coupling's change of −0.05 eV would give 0.25 eV.", "The bowing has no value, since Sr3SnO's gap is so narrow that its bands may be inverted. Taken as they stand, the gaps would give −0.01 eV.", "The structure is the supercell's average, in Sr3SnO's symmetry, and the atoms lie up to 0.18 Å from its sites. A learned potential took the relaxation's first steps, and DFT finished it.", "The formation energy is relative to fcc Ca, fcc Sr (ferromagnetic in r²SCAN+rVV10, unlike the real metal; the moments lower that metal by about 8 meV per Sr atom), grey Sn and O₂ molecules."]}, "run_times": {"this_property": ["r²SCAN+rVV10 single point, 4 runs (5 atoms): from 3 s (256 k-points, light settings) to 6 s (686 k-points) on 4 vCPUs (Intel Xeon), summing to 20 s.", "r²SCAN+rVV10 relaxation (5 atoms, 7×7×7 k-mesh, 4 steps): 5 s on 4 vCPUs (AMD EPYC 9R45).", "r²SCAN+rVV10 single point with band energies, 3 runs (5 atoms, 500 k-points): from 7 s (bands at 78 k-points) to 10 s (bands at 204 k-points) on 4 vCPUs, summing to 26 s.", "r²SCAN+rVV10 single point with density of states (5 atoms, 128 k-points, 1,024-point k-mesh for the density of states): 9 s on 4 vCPUs (Intel Xeon Platinum 8488C).", "r²SCAN+rVV10+SOC single point with density of states (5 atoms, 128 k-points, 1,024-point k-mesh for the density of states): 36 s on 4 vCPUs (Intel Xeon Platinum 8375C).", "r²SCAN+rVV10+SOC single point with band energies, 2 runs (5 atoms, 128 k-points): 7 s (bands at 7 k-points) and 29 s (with a search for the band edges over many further k-points) on 4 vCPUs.", "The learned potential PET-MAD, first guess at the structure, which DFT may not use (5 atoms): 15 s on 4 vCPUs (AMD EPYC).", "r²SCAN+rVV10 single point, 6 runs (5 atoms): from 4 s (108 k-points, light settings) to 16 s (168 k-points) on 4 vCPUs (Intel Xeon), summing to 53 s.", "r²SCAN+rVV10 relaxation (5 atoms, 256 k-points, 4 steps): 11 s on 4 vCPUs (Intel Xeon).", "r²SCAN+rVV10 relaxation (105 atoms, 2×2×2 k-mesh, 4 steps): 4.0 min on 16 vCPUs (Intel Xeon).", "r²SCAN+rVV10 single point with band energies, 6 runs (5 atoms): from 6 s (21 k-points, bands at 1 k-point) to 12 s (256 k-points, bands at 72 k-points) on 4 vCPUs (Intel Xeon), summing to 46 s.", "r²SCAN+rVV10 single point with band energies (105 atoms, 1 k-point, bands at 1 k-point): 37 s on 16 vCPUs (Intel Xeon).", "The learned potential PET-MAD, relaxations of the shaken end members, with the choice of their supercell (105 atoms): 39 s on 4 vCPUs (Intel Xeon).", "HSE06 single point with band energies, 4 runs (5 atoms, bands at 1 k-point): from 10 s (128 k-points) to 18 s (21 k-points) on 16 vCPUs (Intel Xeon), summing to 53 s.", "icet and the learned potential PET-MAD, search for a special quasirandom structure, and its relaxation to start DFT from (105 atoms): 58 s on 4 vCPUs (AMD EPYC).", "r²SCAN+rVV10+SOC single point with band energies, 2 runs (5 atoms, 21 k-points, bands at 1 k-point): 13 s each on 4 vCPUs (Intel Xeon).", "r²SCAN+rVV10+SOC single point with band energies (105 atoms, 1 k-point, bands at 1 k-point): 2.2 min on 16 vCPUs (Intel Xeon).", "HSE06 single point with unfolded bands (105 atoms, 1 k-point, bands at 1 k-point): 24 min on 32 vCPUs (Intel Xeon).", "Together these used 15 vCPU-hours.", "Of these, the runs added for a random alloy's supercell (methods run: r²SCAN+rVV10, a learned potential, HSE06, r²SCAN+rVV10+SOC) used 15 vCPU-hours.", "A calculation may also rest on runs that weren't added for it.", "Its runs, timed or not, include those on its pure end members."]}}